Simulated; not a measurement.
{"formula": "MgRh6Al5", "space_group": "Immm", "property": "plasma frequency and Fermi velocity", "method": {"name": "r²SCAN", "program": "The DFT code and BoltzTraP2 26.3.1", "known_error": "In our tests on 28 metals, its plasma frequencies missed the measured ones by 13% in the median and were mostly too high, most of all in the magnets Fe and FeSn, at 1.7 and 2.6 times the measured."}, "notes": ["BoltzTraP2 interpolated the bands from 578 irreducible k-points. The sums over the Fermi surface are at 300 K, without spin–orbit coupling. The plasma frequency is Drude's, unscreened. All electrons are taken to have one mean free path λ, which isn't calculated. Correlations that make electrons heavier are left out."], "values": {"plasma_frequency_eV": 4.34, "rms_fermi_velocity_1e5_m_per_s": 8.52, "resistivity_times_mean_free_path_1e-16_ohm_m2": 24.7, "lowest_plasma_frequency_eV": 4.11, "highest_plasma_frequency_eV": 4.64, "resistivity_times_mean_free_path_along_best_axis_1e-16_ohm_m2": 22.5, "resistivity_times_mean_free_path_along_worst_axis_1e-16_ohm_m2": 27.1}, "structure": {"cell": {"a": 4.228, "b": 5.984, "c": 12.679}, "sites": [["Mg", "2a", 0, 0, 0], ["Rh", "4h", 0, 0.2428, 0.5], ["Rh", "8l", 0, 0.2536, 0.1694], ["Al", "2d", 0.5, 0, 0.5], ["Al", "4i", 0, 0, 0.3329], ["Al", "4j", 0.5, 0, 0.1647]], "relaxed_in": "r²SCAN", "starting_structure": "a calculated one from the Alexandria database"}, "ground_state": {"method": "r²SCAN", "program": "dft", "energy_above_hull_meV_per_atom": 0, "magnetic_order": "none"}, "notes_on_the_results": {"notes": ["The plasma frequency is 4.64 eV along a, 4.26 along b and 4.11 along c, with a root mean square of 4.34. On their own k-mesh, these sums have 0.13 states per eV and atom at the Fermi level.", "The resistivity times λ is 22.5 × 10⁻¹⁶ Ω m² along a, 24.8 along b and 27.1 along c, with a harmonic mean of 24.7."]}, "run_times": {"this_property": ["r²SCAN single point with band energies, 5 runs (12 atoms, 243 k-points): from 8 s (bands at 93 k-points) to 18 s (bands at 578 k-points) on 16 vCPUs (AMD EPYC), summing to 65 s.", "BoltzTraP2, band interpolation and Boltzmann transport, 3 runs (12 atoms, 6 bands): from 10 s (93 irreducible k-points) to 15 s (578 irreducible k-points) on 4 vCPUs (Intel Xeon), summing to 35 s.", "Together these used 20 vCPU-minutes."]}}